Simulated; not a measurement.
{"formula": "Bi4Ge3O12", "space_group": "I-43d", "property": "the elastic constants, and the bulk, shear and Young's moduli", "method": {"name": "small strains, starting from the crystal as relaxed in r²SCAN+D3", "program": "our DFT code", "run_in": "r²SCAN+D3", "as_run": ["Our DFT code strained the relaxed crystal, in r²SCAN+D3."], "in_general": "The cell is strained slightly along each independent direction, its atoms are relaxed, and the elastic constants are read from the stresses, in the ground state's own method and magnetic order. The moduli are Hill's means for a dense polycrystal at 0 K. They say how a perfect crystal gives at first, and nothing of when it yields or breaks. Our DFT code, VASP or ABINIT gives the forces and stresses, and our own scripts fit the constants to them. Outside our DFT code they also relax the atoms, and they correct VASP's stress for its cutoff."}, "notes": ["Our DFT code strained the relaxed crystal, in r²SCAN+D3."], "values": {"bulk_modulus_in_GPa": 62, "shear_modulus_in_GPa": 47, "Young's_modulus_in_GPa": 112}, "structure": {"cell": {"a": 10.483}, "sites": [["Bi", "16c", 0.085, 0.085, 0.085], ["Ge", "12a", 0.375, 0, 0.25], ["O", "48e", 0.0384, 0.1243, 0.6796]], "relaxed_in": "r²SCAN+D3", "starting_structure": "a measured one from the Crystallography Open Database"}, "notes_on_the_results": {"notes": ["Elastic constants in GPa (atoms relaxed under strains of about 1%): C₁₁ = 128, C₁₂ = 29.0, C₄₄ = 45.1.", "A polycrystal, by Hill's mean: bulk modulus 62.0 GPa, shear modulus 46.8 GPa, Young's modulus 112 GPa, Poisson's ratio 0.20."]}, "run_times": {"this_calculation": ["Our DFT code, r²SCAN+D3 relaxation in a fixed cell for the elastic constants, 3 runs (38 atoms, 32 k-points): from 64 s (6 steps) to 2.1 min (3 steps) on 16 vCPUs, summing to 4.7 min."]}}